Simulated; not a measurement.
{"material": "amorphous Zn₄₀Ga₂₄Si₂₁Sn₁₅ oxide", "nominal_atomic_percent": {"Ga": 9.68, "O": 59.68, "Si": 8.47, "Sn": 6.05, "Zn": 16.13}, "how_its_cells_were_made": "The learned potential PET-MAD-S 1.6 cooled 6 melts of about 102 atoms (starting temperature 3300 to 4100 K) at 72 to 90 K/ps, with its pressure corrected to DFT's, to 45% of their starting temperature, and then to 300 K in a few ps. VASP, in r²SCAN+rVV10 without spin, then relaxed each glass's atoms and volume at 0 K. Springs kept the hot anions from pairing. So fast a quench leaves more disorder than a real glass has, and the composition may really crystallise or unmix.", "cell": "Number 4 of 6. One cell's values scatter about the glass's.", "atoms_in_the_cell": {"Ga": 10, "O": 59, "Si": 8, "Sn": 6, "Zn": 16}, "structure": {"method": "A learned potential's quench, last relaxed in r²SCAN+rVV10 by our DFT code.", "cubic_cell_side_angstrom": 10.73, "positions_angstrom": {"Ga": [[3.08, 2.3, 1.39], [0.88, 4.14, 9.37], [4.34, 9.85, 10.46], [6.12, 10.51, 7.46], [1.86, 0.76, 9.72], [4.06, 1.7, 8.27], [9.48, 10.51, 0.45], [0.48, 8.9, 8.39], [8.61, 1.38, 5.72], [1.19, 8.55, 5.13]], "O": [[4.35, 6.51, 2.09], [1.98, 9.65, 9.1], [6.96, 4.26, 0.23], [9.63, 6.14, 0.82], [7.32, 2.52, 5.1], [2.46, 9.81, 5.85], [3.39, 0.78, 0.15], [6.04, 9.96, 0.48], [4.53, 3.17, 5.54], [2.64, 4.76, 4.66], [9.83, 0.88, 4.44], [7.36, 4.21, 7.91], [8.6, 5.77, 3.68], [6.55, 1.68, 2.01], [8.05, 7.81, 6.06], [7.64, 10.67, 6.27], [5.59, 6.59, 7.34], [9.96, 10.63, 2.15], [3.2, 8.46, 0.43], [9.42, 5.69, 6.74], [7.86, 6.85, 9.19], [4.94, 0.61, 3.81], [0.71, 7.93, 6.86], [9.4, 3.07, 1.63], [1.49, 1.79, 2.12], [8.31, 1.03, 10.34], [1.67, 5.78, 2.38], [3.22, 7.37, 8.09], [6.79, 5.15, 5.56], [5.75, 1.68, 7.5], [0.09, 0.66, 10.27], [10.24, 8.97, 4.38], [0.64, 8.12, 1.41], [6.33, 4.4, 3.06], [6.33, 6.98, 3.82], [9.07, 8.73, 0.17], [7.29, 9.6, 8.61], [0.98, 4.24, 7.51], [5.18, 8.21, 9.47], [2.28, 1.35, 7.97], [0.74, 6.53, 4.78], [0.25, 7.46, 9.62], [2.04, 2.24, 5.05], [1.64, 2.71, 10.28], [4.5, 10.57, 8.6], [5.07, 8.93, 2.93], [3.98, 3.49, 8.62], [3.81, 2.93, 3.06], [7.86, 9.85, 3.53], [0.2, 4.12, 3.72], [5.26, 9.42, 6.06], [10.03, 10.15, 7.96], [9.79, 3.99, 9.54], [4.0, 3.74, 0.56], [2.51, 8.55, 3.72], [9.75, 2.1, 7.05], [2.23, 5.3, 9.91], [6.68, 7.37, 1.22], [4.7, 5.73, 9.72]], "Si": [[1.32, 5.28, 3.87], [9.45, 10.2, 3.6], [4.7, 6.93, 8.6], [3.67, 4.47, 9.86], [5.63, 7.49, 2.43], [7.03, 5.5, 3.99], [10.28, 7.55, 0.39], [3.24, 3.24, 4.55]], "Sn": [[2.5, 7.54, 2.02], [7.04, 8.43, 10.24], [7.53, 6.21, 7.27], [3.98, 9.83, 4.52], [6.22, 3.39, 6.52], [7.71, 2.55, 0.77]], "Zn": [[2.26, 7.38, 9.8], [8.62, 9.22, 7.22], [5.81, 2.44, 3.64], [9.51, 1.12, 8.73], [9.48, 6.93, 4.96], [3.24, 9.35, 7.57], [0.53, 2.13, 3.72], [0.19, 2.3, 0.82], [9.67, 4.86, 2.34], [9.39, 3.94, 7.58], [6.23, 10.54, 2.37], [8.43, 5.28, 10.21], [6.9, 8.99, 4.99], [5.41, 4.84, 1.4], [1.22, 2.44, 6.79], [0.68, 6.01, 6.85]]}}, "density": {"method": "The volume that VASP's r²SCAN+rVV10 gave after the learned potential's quench.", "known_error": "It was 4% from the measured density (root mean square) in 45 oxide glasses and dense films.", "g_per_cm3": 4.87}, "thermal_conductivity": {"method": "Calculated by the harmonic theory of Allen and Feldman, in r²SCAN+rVV10 without spin, by our plane-wave PAW DFT code. That relaxed the cell's atoms again at its volume, to 0.003 eV/Å, and found its force constants by perturbation theory, at 500 eV and Γ. They were interpolated to 4×4×4 wavevectors, with the long-ranged forces of the Born charges. A mode's diffusivity sums its couplings to the others by the heat flux, and we gave that sum's delta function a Gaussian's standard deviation of 1.1 meV, which is four spacings of the lower half of the modes. The modes have Bose–Einstein statistics, and the structure is frozen at every temperature. Anharmonicity, the long free paths of sound waves, any electrons' heat and a film's interfaces are left out.", "known_error": "It usually reads low, and it failed its check on films. For about 55 bulk oxide glasses at room temperature, it gave a median 0.8 of the measured value, and 0.65 to 1.1 for eight in ten. About a quarter of those were measured as diffusivities, which we multiplied by our own heat capacities. For 19 oxide and nitride films the median was 0.8 too, but that range was 0.5 to 1.6, and it predicted the changes between one laboratory's films no better than assuming none. In–Zn and In–Ga–Zn oxides read 0.45 to 0.75, and no oxide of Hf or Zr could be checked. Other temperatures are nearly unchecked, and the cold values can be much lower still, as Si₃N₄'s was at 100 K.", "at_300_k_w_per_m_k": 0.717, "along_x_y_and_z_at_300_k_w_per_m_k": [0.731, 0.738, 0.682], "by_temperature_w_per_m_k": {"100 K": 0.426, "150 K": 0.549, "200 K": 0.627, "250 K": 0.68, "300 K": 0.717, "400 K": 0.764, "500 K": 0.79, "600 K": 0.806}}, "dielectric_response": {"method": "Perturbation theory in r²SCAN+rVV10 by our DFT code, on a shifted 2×2×2 mesh, with the ions' part from the harmonic modes at Γ. One soft mode can dominate that part in a cell.", "known_error": "These weren't themselves checked against measurements. In 356 oxide cells both constants were a median 2% above those of a method in VASP, whose static constant erred by about 25% against measured oxides. That one was 1.6 to 1.8 times too high for five of nine films with much La or Zr, and only 0.4 to 0.6 of the four highest measured constants, those of Nb₂O₅, SrTa₂O₆, LaLuO₃ and a bismuth borate.", "electronic_dielectric_constant": 3.43, "static_dielectric_constant": 10.1, "mean_born_charges_e": {"Ga": 2.91, "O": -1.91, "Si": 3.28, "Sn": 3.79, "Zn": 2.15}}, "run_times": ["r²SCAN+rVV10 relaxation, perturbation theory with a field and Allen–Feldman sums in our DFT code (99 atoms): 579 s on 16 vCPUs (AMD EPYC)."]}